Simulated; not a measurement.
{"material": "amorphous Al₀.₉Hf₀.₁O₁.₅₅ on Si₃Ge", "family": "amorphous insulators on silicon, germanium and other cubic channels", "design": {"channel": "Si3Ge", "host": "Al", "guest": "Hf", "share": 0.1, "nitrogen": 0}, "what": "one periodic stack of amorphous Al₀.₉Hf₀.₁O₁.₅₅ and Si₃Ge(001), with two interfaces", "formula": "Al48Hf5Ge24O98Si64", "method": "A stack is periodic, with two abrupt interfaces on Si₃Ge(001), and has no native oxide, interlayer, hydrogen or fixed charge. The insulator has just enough extra anions to take the electrons of the faces' cut bonds. The channel is an unstrained, ordered cell of eight atoms, and not a random alloy. The insulator was melted and quenched between the faces by the learned potential PET-MAD, with every mass set to 25 u, under restraints that keep the channel whole, its back bonds free of anions, the anions apart and the film unpolarised. Then r²SCAN relaxed it for up to about eight steps at one k-point, with the channel's inner planes held, and lined up the two sides by the potentials at their atoms. The insulator's edges are medians over 6 cells of the glass alone, which PET-MAD quenched and r²SCAN relaxed. They are from PBE0 with 1/ε∞ of exact exchange, in one snapshot of PET-MAD's zero-point and 300 K vibrations. The channel's edges are HSE06's at r²SCAN's lattice, with the valence edge raised as spin–orbit coupling raises r²SCAN's. The code is our DFT code, but for the channel's lattice and spin–orbit shift and the glass's ε∞, which are VASP's.", "check_against_measurements": {"summary": "This method failed its check, against internal photoemission from one group on 12 channels and photoemission from seven groups on silicon. Between channels, a change in the insulator's conduction edge over the channel's valence edge was 0.68 eV off (root mean square), where 0.5 was allowed and predicting no change gives 0.70. A change of insulator was 0.69 eV off for electrons, against 0.64, and 0.87 for holes, against 0.92. Without silica, both were about twice as far off as predicting no change. Against internal photoemission, the conduction edges of insulators other than silica lay 0.5 eV too low on silicon, on average, and 0.5 eV too high on germanium. Barriers for holes were 0.7 eV too high on average, and Al₂O₃'s and HfO₂'s on silicon 0.9 to 2.3 eV too high. Nine of the alloy channels weren't compared, SiGe among them. The channel's gap, which the barrier for electrons subtracts, is unchecked, as are the density, the permittivity and the bonds.", "properties": {}}, "caveats": ["The potential feels no long-range field, and it sets where the ions near the interface end up, and so the interface's dipole. Melting eight pairs again in r²SCAN moved their mean barriers by up to 0.7 eV, and the standard errors leave that out.", "A stack has a gap if r²SCAN gives it over 0.3 eV at its one k-point. The others are averaged in, and the mean is unsound if they are the majority.", "By our own rule, a cell is partly crystallised if its cations' strongest Bragg peak is over half a perfect crystal's. Glassy ones have 0.15 to 0.4 of it, and some lie between.", "The hybrid's gaps of these glasses can miss those of real films by about 2 eV either way. Silica's is 9.9 eV against a measured 8.9 (Afanas'ev and Stesmans, 2000)."], "against_photoemission": "This very pair wasn't compared. In the check's Al₂O₃ on Si, the insulator's conduction edge over the channel's valence edge is 1.37 eV below the median of 4 series of measurements (whose values span 0.6 eV), and the barrier for holes is 1.87 eV above the median of 6 series of measurements (whose values span 1.0 eV). This design may miss by another amount.", "this_stack": {"electron_barrier_ev": null, "hole_barrier_ev": null, "r2scan_gap_at_one_k_point_ev": 1.168}, "mean_of_all_stacks": {"electron_barrier_ev": null, "hole_barrier_ev": null, "percent_with_a_gap": 100.0}, "partly_crystallised": false, "strongest_bragg_peak_of_the_cations": 0.165, "mean_atom_of_the_channel_faces": {"bonds_to_insulator_anions": 2.062, "bonds_to_insulator_cations": 0.062, "bonds_along_the_face": 0.0, "share_with_under_four_bonds": 0.0}, "largest_force_left_ev_angstrom": 0.116, "quench_ps": 14.1, "structure_from_learned_potential": {"lattice_angstrom": [[10.99, 0.0, 0.0], [0.0, 10.99, 0.0], [0.0, 0.0, 31.677]], "sites_fractional": [["Si", 0.9935, 0.9811, 0.4413], ["Si", 0.2702, 0.2666, 0.431], ["Si", 0.063, 0.524, 0.434], ["Si", 0.2552, 0.7413, 0.4362], ["Si", 0.5622, 0.0281, 0.4391], ["Si", 0.7442, 0.252, 0.4367], ["Si", 0.4727, 0.4722, 0.4375], ["Si", 0.8149, 0.7489, 0.4375], ["Ge", 0.1427, 0.3774, 0.3864], ["Si", 0.3954, 0.1229, 0.396], ["Ge", 0.1351, 0.8786, 0.3947], ["Si", 0.3872, 0.6276, 0.3928], ["Ge", 0.6228, 0.376, 0.3925], ["Si", 0.8881, 0.1317, 0.3973], ["Ge", 0.6502, 0.866, 0.3975], ["Si", 0.9061, 0.6197, 0.3897], ["Si", 0.003, 0.2518, 0.3486], ["Ge", 0.2597, 0.0055, 0.3498], ["Si", 0.0105, 0.7572, 0.3468], ["Ge", 0.2619, 0.5119, 0.345], ["Si", 0.5024, 0.2495, 0.3476], ["Ge", 0.7602, 0.0053, 0.3498], ["Si", 0.51, 0.7545, 0.3501], ["Ge", 0.7556, 0.5035, 0.349], ["Si", 0.1236, 0.1264, 0.3036], ["Si", 0.3764, 0.3736, 0.3036], ["Si", 0.1236, 0.6264, 0.3036], ["Si", 0.3764, 0.8736, 0.3036], ["Si", 0.6236, 0.1264, 0.3036], ["Si", 0.8764, 0.3736, 0.3036], ["Si", 0.6236, 0.6264, 0.3036], ["Si", 0.8764, 0.8736, 0.3036], ["Si", 0.9986, 0.0014, 0.2612], ["Si", 0.2514, 0.2486, 0.2612], ["Si", 0.9986, 0.5014, 0.2612], ["Si", 0.2514, 0.7486, 0.2612], ["Si", 0.4986, 0.0014, 0.2612], ["Si", 0.7514, 0.2486, 0.2612], ["Si", 0.4986, 0.5014, 0.2612], ["Si", 0.7514, 0.7486, 0.2612], ["Ge", 0.1236, 0.3736, 0.2178], ["Si", 0.3764, 0.1264, 0.2178], ["Ge", 0.1236, 0.8736, 0.2178], ["Si", 0.3764, 0.6264, 0.2178], ["Ge", 0.6236, 0.3736, 0.2178], ["Si", 0.8764, 0.1264, 0.2178], ["Ge", 0.6236, 0.8736, 0.2178], ["Si", 0.8764, 0.6264, 0.2178], ["Si", 0.9986, 0.2486, 0.1735], ["Ge", 0.2514, 0.0014, 0.1735], ["Si", 0.9986, 0.7486, 0.1735], ["Ge", 0.2514, 0.5014, 0.1735], ["Si", 0.4986, 0.2486, 0.1735], ["Ge", 0.7514, 0.0014, 0.1735], ["Si", 0.4986, 0.7486, 0.1735], ["Ge", 0.7514, 0.5014, 0.1735], ["Si", 0.1236, 0.1264, 0.1301], ["Si", 0.3764, 0.3736, 0.1301], ["Si", 0.1236, 0.6264, 0.1301], ["Si", 0.3764, 0.8736, 0.1301], ["Si", 0.6236, 0.1264, 0.1301], ["Si", 0.8764, 0.3736, 0.1301], ["Si", 0.6236, 0.6264, 0.1301], ["Si", 0.8764, 0.8736, 0.1301], ["Si", 0.9971, 0.0003, 0.0864], ["Si", 0.2453, 0.2541, 0.0875], ["Si", 0.9998, 0.5056, 0.0869], ["Si", 0.2483, 0.7457, 0.0872], ["Si", 0.4965, 0.0061, 0.0893], ["Si", 0.7494, 0.2448, 0.0847], ["Si", 0.5003, 0.5, 0.0863], ["Si", 0.7489, 0.7497, 0.0883], ["Ge", 0.1203, 0.3769, 0.0416], ["Si", 0.3778, 0.1347, 0.047], ["Ge", 0.0997, 0.8508, 0.0441], ["Si", 0.3723, 0.622, 0.043], ["Ge", 0.6207, 0.3721, 0.0409], ["Si", 0.8749, 0.1174, 0.0393], ["Ge", 0.6156, 0.8753, 0.0472], ["Si", 0.8851, 0.6422, 0.0455], ["Si", 0.9728, 0.2731, 0.0], ["Ge", 0.2512, 0.986, 0.0134], ["Si", 0.9607, 0.7756, 0.9825], ["Ge", 0.2714, 0.4795, 0.9941], ["Si", 0.4782, 0.2617, 0.9972], ["Ge", 0.7481, 0.9686, 0.9942], ["Si", 0.4766, 0.7687, 0.0044], ["Ge", 0.7728, 0.4974, 0.0032], ["O", 0.477, 0.8257, 0.8293], ["O", 0.046, 0.587, 0.7824], ["O", 0.2882, 0.9708, 0.8277], ["O", 0.6766, 0.1507, 0.6539], ["O", 0.4462, 0.9798, 0.9023], ["O", 0.4665, 0.8936, 0.7378], ["O", 0.7943, 0.3389, 0.6932], ["O", 0.8671, 0.3703, 0.9887], ["O", 0.0112, 0.6502, 0.9634], ["O", 0.0882, 0.1044, 0.5638], ["Al", 0.7271, 0.1188, 0.8429], ["Al", 0.6953, 0.7116, 0.9447], ["O", 0.238, 0.2513, 0.7897], ["O", 0.0329, 0.1023, 0.8008], ["Al", 0.893, 0.6629, 0.6658], ["O", 0.7471, 0.6582, 0.6904], ["O", 0.321, 0.8087, 0.4753], ["O", 0.8689, 0.6449, 0.6097], ["Al", 0.2396, 0.0127, 0.6754], ["Al", 0.0584, 0.1226, 0.6212], ["Al", 0.6863, 0.318, 0.6506], ["O", 0.0484, 0.0732, 0.8906], ["O", 0.1231, 0.6123, 0.875], ["O", 0.7876, 0.3418, 0.476], ["O", 0.2173, 0.1421, 0.6403], ["O", 0.245, 0.5257, 0.9421], ["O", 0.8691, 0.1039, 0.7086], ["O", 0.0797, 0.981, 0.652], ["Al", 0.4262, 0.5051, 0.8055], ["O", 0.0986, 0.6855, 0.6348], ["O", 0.1757, 0.5658, 0.5633], ["Al", 0.4373, 0.8721, 0.6777], ["Al", 0.4785, 0.0272, 0.5937], ["O", 0.407, 0.1632, 0.5858], ["Hf", 0.9561, 0.9795, 0.5467], ["Al", 0.531, 0.7041, 0.8617], ["O", 0.1944, 0.3079, 0.5381], ["O", 0.3803, 0.3623, 0.9827], ["O", 0.1676, 0.2175, 0.4624], ["Al", 0.329, 0.2927, 0.5738], ["O", 0.6525, 0.1416, 0.4525], ["O", 0.1994, 0.6485, 0.716], ["O", 0.6141, 0.4609, 0.672], ["O", 0.3982, 0.6488, 0.7771], ["O", 0.2784, 0.8434, 0.6656], ["O", 0.9211, 0.8202, 0.6684], ["Al", 0.9057, 0.9399, 0.7077], ["Al", 0.7113, 0.6181, 0.7947], ["O", 0.6615, 0.7933, 0.5568], ["O", 0.102, 0.3122, 0.8479], ["Al", 0.2387, 0.6862, 0.6669], ["O", 0.4495, 0.1078, 0.7921], ["O", 0.736, 0.3016, 0.5993], ["Hf", 0.8303, 0.4939, 0.506], ["O", 0.4457, 0.9041, 0.5548], ["Hf", 0.0247, 0.7072, 0.8307], ["O", 0.2616, 0.3841, 0.6157], ["O", 0.6671, 0.749, 0.8891], ["O", 0.8645, 0.1823, 0.8627], ["O", 0.6897, 0.5388, 0.5465], ["Al", 0.3801, 0.9303, 0.5046], ["Al", 0.9312, 0.2555, 0.703], ["O", 0.5691, 0.1424, 0.7282], ["O", 0.0116, 0.8185, 0.576], ["O", 0.9305, 0.534, 0.6972], ["Al", 0.2088, 0.2929, 0.658], ["O", 0.7417, 0.5646, 0.9537], ["O", 0.6887, 0.9985, 0.9441], ["O", 0.6378, 0.7322, 0.7645], ["O", 0.5468, 0.7282, 0.9623], ["O", 0.9943, 0.3313, 0.7519], ["O", 0.4314, 0.6474, 0.5605], ["O", 0.3767, 0.6858, 0.8787], ["O", 0.2433, 0.0274, 0.7344], ["Al", 0.2742, 0.5632, 0.8903], ["O", 0.7995, 0.9778, 0.5209], ["Al", 0.3167, 0.3456, 0.7542], ["Al", 0.6495, 0.9427, 0.5327], ["Al", 0.5116, 0.7756, 0.5839], ["O", 0.5285, 0.1824, 0.959], ["O", 0.4217, 0.4235, 0.5608], ["Al", 0.1672, 0.1448, 0.5124], ["O", 0.54, 0.9641, 0.4868], ["O", 0.3421, 0.1958, 0.8704], ["O", 0.5776, 0.5786, 0.8274], ["Al", 0.0285, 0.6356, 0.5835], ["Al", 0.7254, 0.6605, 0.5825], ["O", 0.9622, 0.5079, 0.5525], ["Al", 0.486, 0.7804, 0.776], ["O", 0.0378, 0.0265, 0.4896], ["Al", 0.4209, 0.0506, 0.7378], ["O", 0.8072, 0.8067, 0.9735], ["O", 0.3667, 0.3709, 0.4498], ["O", 0.5294, 0.521, 0.4813], ["O", 0.2285, 0.025, 0.9575], ["Al", 0.4143, 0.0729, 0.8476], ["O", 0.9037, 0.8625, 0.4517], ["O", 0.3606, 0.6004, 0.6412], ["O", 0.505, 0.8897, 0.6268], ["O", 0.0115, 0.8928, 0.9571], ["O", 0.9198, 0.7212, 0.8874], ["Hf", 0.1429, 0.9577, 0.7832], ["Al", 0.5673, 0.0761, 0.9211], ["Al", 0.522, 0.5949, 0.6576], ["O", 0.7866, 0.5105, 0.7613], ["O", 0.4038, 0.0332, 0.6802], ["Al", 0.3235, 0.5342, 0.589], ["Al", 0.7997, 0.8048, 0.8616], ["Al", 0.1099, 0.9656, 0.9233], ["O", 0.8932, 0.0738, 0.6013], ["O", 0.0307, 0.2273, 0.9562], ["Al", 0.5608, 0.2187, 0.778], ["O", 0.3405, 0.454, 0.8545], ["O", 0.0357, 0.2557, 0.66], ["Al", 0.0407, 0.84, 0.6318], ["Al", 0.7002, 0.0849, 0.7037], ["O", 0.8081, 0.652, 0.478], ["O", 0.2854, 0.3187, 0.7034], ["O", 0.7043, 0.1971, 0.7967], ["O", 0.271, 0.4776, 0.7792], ["O", 0.225, 0.862, 0.9001], ["Al", 0.108, 0.4453, 0.5312], ["Al", 0.0779, 0.2547, 0.7946], ["Hf", 0.9882, 0.273, 0.8969], ["O", 0.1574, 0.632, 0.4504], ["O", 0.373, 0.8698, 0.9861], ["O", 0.0243, 0.4646, 0.4808], ["O", 0.5869, 0.1158, 0.8677], ["Al", 0.7426, 0.1417, 0.6012], ["O", 0.2941, 0.056, 0.5084], ["O", 0.4726, 0.3612, 0.7774], ["O", 0.8273, 0.7065, 0.8171], ["Al", 0.6607, 0.7768, 0.712], ["O", 0.0133, 0.9005, 0.7444], ["Al", 0.2296, 0.6282, 0.7679], ["Al", 0.7564, 0.4969, 0.7046], ["Al", 0.9964, 0.5928, 0.9129], ["O", 0.5996, 0.6567, 0.6153], ["Al", 0.3068, 0.8219, 0.8493], ["Al", 0.5216, 0.5295, 0.5356], ["Al", 0.3367, 0.9223, 0.9343], ["Al", 0.9556, 0.0347, 0.8475], ["O", 0.2029, 0.7576, 0.8064], ["O", 0.6322, 0.0511, 0.5747], ["O", 0.8016, 0.9645, 0.849], ["O", 0.5187, 0.7281, 0.6896], ["O", 0.7326, 0.9224, 0.7087], ["O", 0.9521, 0.444, 0.9041], ["Al", 0.2686, 0.3067, 0.8444], ["O", 0.0243, 0.8891, 0.8329], ["Al", 0.9559, 0.495, 0.7512]]}, "structure_after_r2scan": {"lattice_angstrom": [[10.99, 0.0, 0.0], [0.0, 10.99, 0.0], [0.0, 0.0, 31.677]], "sites_fractional": [["Si", 0.9824, 0.9794, 0.4391], ["Si", 0.2647, 0.2633, 0.4295], ["Si", 0.0524, 0.5228, 0.4324], ["Si", 0.2459, 0.7365, 0.4341], ["Si", 0.554, 0.0272, 0.4363], ["Si", 0.7367, 0.2486, 0.4344], ["Si", 0.4649, 0.4695, 0.4353], ["Si", 0.8037, 0.7496, 0.4353], ["Ge", 0.136, 0.3757, 0.3861], ["Si", 0.3908, 0.1214, 0.3948], ["Ge", 0.1287, 0.8783, 0.3942], ["Si", 0.3815, 0.6262, 0.3921], ["Ge", 0.6181, 0.376, 0.3913], ["Si", 0.8832, 0.1316, 0.3963], ["Ge", 0.6425, 0.8646, 0.3964], ["Si", 0.8993, 0.6202, 0.3891], ["Si", 0.0001, 0.2499, 0.3476], ["Ge", 0.2568, 0.004, 0.3489], ["Si", 0.0075, 0.7553, 0.3462], ["Ge", 0.2585, 0.5091, 0.3444], ["Si", 0.4996, 0.2478, 0.3468], ["Ge", 0.7577, 0.0038, 0.3492], ["Si", 0.5059, 0.7515, 0.3491], ["Ge", 0.7535, 0.5026, 0.3481], ["Si", 0.1236, 0.1264, 0.3036], ["Si", 0.3764, 0.3736, 0.3036], ["Si", 0.1236, 0.6264, 0.3036], ["Si", 0.3764, 0.8736, 0.3036], ["Si", 0.6236, 0.1264, 0.3036], ["Si", 0.8764, 0.3736, 0.3036], ["Si", 0.6236, 0.6264, 0.3036], ["Si", 0.8764, 0.8736, 0.3036], ["Si", 0.9986, 0.0014, 0.2612], ["Si", 0.2514, 0.2486, 0.2612], ["Si", 0.9986, 0.5014, 0.2612], ["Si", 0.2514, 0.7486, 0.2612], ["Si", 0.4986, 0.0014, 0.2612], ["Si", 0.7514, 0.2486, 0.2612], ["Si", 0.4986, 0.5014, 0.2612], ["Si", 0.7514, 0.7486, 0.2612], ["Ge", 0.1236, 0.3736, 0.2178], ["Si", 0.3764, 0.1264, 0.2178], ["Ge", 0.1236, 0.8736, 0.2178], ["Si", 0.3764, 0.6264, 0.2178], ["Ge", 0.6236, 0.3736, 0.2178], ["Si", 0.8764, 0.1264, 0.2178], ["Ge", 0.6236, 0.8736, 0.2178], ["Si", 0.8764, 0.6264, 0.2178], ["Si", 0.9986, 0.2486, 0.1735], ["Ge", 0.2514, 0.0014, 0.1735], ["Si", 0.9986, 0.7486, 0.1735], ["Ge", 0.2514, 0.5014, 0.1735], ["Si", 0.4986, 0.2486, 0.1735], ["Ge", 0.7514, 0.0014, 0.1735], ["Si", 0.4986, 0.7486, 0.1735], ["Ge", 0.7514, 0.5014, 0.1735], ["Si", 0.1236, 0.1264, 0.1301], ["Si", 0.3764, 0.3736, 0.1301], ["Si", 0.1236, 0.6264, 0.1301], ["Si", 0.3764, 0.8736, 0.1301], ["Si", 0.6236, 0.1264, 0.1301], ["Si", 0.8764, 0.3736, 0.1301], ["Si", 0.6236, 0.6264, 0.1301], ["Si", 0.8764, 0.8736, 0.1301], ["Si", 0.9975, 0.9984, 0.0862], ["Si", 0.2441, 0.2546, 0.0873], ["Si", 0.9979, 0.5072, 0.0863], ["Si", 0.2464, 0.7476, 0.0874], ["Si", 0.4954, 0.0064, 0.089], ["Si", 0.7478, 0.2443, 0.0845], ["Si", 0.4989, 0.4992, 0.0861], ["Si", 0.7465, 0.7508, 0.0881], ["Ge", 0.1159, 0.3751, 0.0408], ["Si", 0.3747, 0.1337, 0.0463], ["Ge", 0.0992, 0.8492, 0.0429], ["Si", 0.3672, 0.6204, 0.0432], ["Ge", 0.6152, 0.3674, 0.0402], ["Si", 0.8715, 0.1142, 0.0389], ["Ge", 0.6099, 0.8729, 0.0461], ["Si", 0.8756, 0.6394, 0.044], ["Si", 0.9662, 0.2713, 0.9997], ["Ge", 0.2464, 0.9859, 0.014], ["Si", 0.9472, 0.7641, 0.9843], ["Ge", 0.2664, 0.478, 0.9943], ["Si", 0.4711, 0.2591, 0.9966], ["Ge", 0.7392, 0.9638, 0.992], ["Si", 0.4682, 0.7668, 0.0039], ["Ge", 0.7637, 0.4933, 0.0028], ["O", 0.4589, 0.8195, 0.8282], ["O", 0.0258, 0.5813, 0.7808], ["O", 0.2692, 0.964, 0.8263], ["O", 0.6566, 0.1454, 0.6529], ["O", 0.4287, 0.9766, 0.9013], ["O", 0.4422, 0.8868, 0.7368], ["O", 0.7735, 0.3342, 0.6917], ["O", 0.8619, 0.3696, 0.9878], ["O", 0.9986, 0.6434, 0.9614], ["O", 0.0665, 0.1035, 0.5622], ["Al", 0.7087, 0.1123, 0.8412], ["Al", 0.6817, 0.7056, 0.9441], ["O", 0.2162, 0.2464, 0.7879], ["O", 0.0132, 0.0956, 0.8004], ["Al", 0.8759, 0.6574, 0.6645], ["O", 0.7282, 0.6522, 0.6885], ["O", 0.3113, 0.8045, 0.4733], ["O", 0.8499, 0.6409, 0.6085], ["Al", 0.218, 0.0088, 0.6738], ["Al", 0.0368, 0.1185, 0.6193], ["Al", 0.6644, 0.3127, 0.6497], ["O", 0.0277, 0.0629, 0.891], ["O", 0.1043, 0.605, 0.8741], ["O", 0.7768, 0.3384, 0.4744], ["O", 0.1962, 0.1378, 0.6386], ["O", 0.234, 0.5198, 0.9417], ["O", 0.8481, 0.0987, 0.7071], ["O", 0.0583, 0.9772, 0.6505], ["Al", 0.4047, 0.5001, 0.804], ["O", 0.0756, 0.6811, 0.6338], ["O", 0.156, 0.5632, 0.5623], ["Al", 0.4153, 0.8677, 0.676], ["Al", 0.4597, 0.0238, 0.5911], ["O", 0.3883, 0.1604, 0.5841], ["Hf", 0.9368, 0.9759, 0.5443], ["Al", 0.512, 0.6985, 0.8611], ["O", 0.174, 0.3059, 0.5365], ["O", 0.3771, 0.3636, 0.982], ["O", 0.1634, 0.2118, 0.4611], ["Al", 0.3087, 0.2893, 0.5719], ["O", 0.6452, 0.1385, 0.4505], ["O", 0.1797, 0.6448, 0.7145], ["O", 0.5926, 0.4565, 0.6707], ["O", 0.3778, 0.6431, 0.7754], ["O", 0.2562, 0.8388, 0.664], ["O", 0.9003, 0.8156, 0.6673], ["Al", 0.8848, 0.935, 0.7064], ["Al", 0.6906, 0.6127, 0.7933], ["O", 0.6462, 0.7885, 0.556], ["O", 0.0825, 0.3047, 0.8468], ["Al", 0.2171, 0.6819, 0.6652], ["O", 0.4295, 0.1013, 0.7907], ["O", 0.7157, 0.2968, 0.5986], ["Hf", 0.812, 0.494, 0.503], ["O", 0.4415, 0.9013, 0.5506], ["Hf", 0.0049, 0.6997, 0.8299], ["O", 0.2422, 0.3797, 0.614], ["O", 0.6493, 0.7414, 0.8879], ["O", 0.8454, 0.1757, 0.8614], ["O", 0.6721, 0.5349, 0.5449], ["Al", 0.3673, 0.928, 0.5015], ["Al", 0.9102, 0.2503, 0.7014], ["O", 0.5472, 0.1365, 0.7267], ["O", 0.9925, 0.8145, 0.5742], ["O", 0.9111, 0.5276, 0.6956], ["Al", 0.1874, 0.2887, 0.656], ["O", 0.7303, 0.5593, 0.9529], ["O", 0.6766, 0.9961, 0.9421], ["O", 0.6167, 0.7254, 0.7624], ["O", 0.5329, 0.7238, 0.9609], ["O", 0.9726, 0.3247, 0.7505], ["O", 0.4129, 0.6439, 0.5584], ["O", 0.3571, 0.6796, 0.877], ["O", 0.221, 0.0233, 0.7331], ["Al", 0.2554, 0.5573, 0.8898], ["O", 0.7792, 0.9743, 0.5199], ["Al", 0.295, 0.3407, 0.7526], ["Al", 0.6279, 0.9382, 0.5315], ["Al", 0.4948, 0.7706, 0.5818], ["O", 0.5174, 0.1818, 0.957], ["O", 0.402, 0.4205, 0.5588], ["Al", 0.1497, 0.1396, 0.5109], ["O", 0.5252, 0.9655, 0.4838], ["O", 0.3231, 0.1908, 0.8682], ["O", 0.5566, 0.5736, 0.8256], ["Al", 0.0085, 0.6335, 0.5817], ["Al", 0.7077, 0.6551, 0.5811], ["O", 0.9422, 0.5078, 0.5504], ["Al", 0.4658, 0.7745, 0.7749], ["O", 0.0217, 0.0258, 0.488], ["Al", 0.3988, 0.0443, 0.7367], ["O", 0.7923, 0.8013, 0.9721], ["O", 0.3596, 0.3685, 0.4485], ["O", 0.5202, 0.5177, 0.4797], ["O", 0.2135, 0.0194, 0.9579], ["Al", 0.3954, 0.067, 0.8466], ["O", 0.8928, 0.8621, 0.4506], ["O", 0.3398, 0.5967, 0.6391], ["O", 0.4775, 0.8847, 0.624], ["O", 0.9964, 0.8846, 0.9588], ["O", 0.9001, 0.7137, 0.8857], ["Hf", 0.1223, 0.9515, 0.7823], ["Al", 0.552, 0.072, 0.9198], ["Al", 0.5014, 0.591, 0.6557], ["O", 0.7664, 0.5053, 0.7597], ["O", 0.382, 0.0281, 0.6791], ["Al", 0.3041, 0.5306, 0.587], ["Al", 0.7802, 0.7983, 0.8603], ["Al", 0.0922, 0.959, 0.9249], ["O", 0.8736, 0.0698, 0.5999], ["O", 0.0208, 0.2267, 0.9547], ["Al", 0.5402, 0.2124, 0.7767], ["O", 0.3196, 0.4489, 0.8526], ["O", 0.0145, 0.2517, 0.6583], ["Al", 0.0184, 0.8367, 0.6303], ["Al", 0.6793, 0.0796, 0.7027], ["O", 0.7908, 0.6539, 0.4762], ["O", 0.2625, 0.3149, 0.7018], ["O", 0.6848, 0.1888, 0.7945], ["O", 0.2499, 0.4727, 0.7773], ["O", 0.2087, 0.8579, 0.8999], ["Al", 0.0882, 0.4438, 0.5294], ["Al", 0.0567, 0.248, 0.7937], ["Hf", 0.9692, 0.2662, 0.8963], ["O", 0.1489, 0.628, 0.4493], ["O", 0.3657, 0.8696, 0.9857], ["O", 0.0094, 0.4641, 0.4791], ["O", 0.5686, 0.1109, 0.866], ["Al", 0.7237, 0.1371, 0.6002], ["O", 0.2747, 0.0468, 0.5101], ["O", 0.4512, 0.3551, 0.7758], ["O", 0.8068, 0.7013, 0.8154], ["Al", 0.6413, 0.7705, 0.71], ["O", 0.9925, 0.8964, 0.7431], ["Al", 0.2082, 0.6231, 0.7665], ["Al", 0.7363, 0.4919, 0.7032], ["Al", 0.9756, 0.5858, 0.912], ["O", 0.5804, 0.6517, 0.6136], ["Al", 0.2867, 0.8166, 0.8491], ["Al", 0.5041, 0.5255, 0.5338], ["Al", 0.3209, 0.918, 0.9341], ["Al", 0.9368, 0.0273, 0.8473], ["O", 0.1829, 0.751, 0.8054], ["O", 0.614, 0.0472, 0.574], ["O", 0.7825, 0.9579, 0.8469], ["O", 0.4992, 0.7247, 0.6872], ["O", 0.7117, 0.9168, 0.7073], ["O", 0.9326, 0.4372, 0.9012], ["Al", 0.2481, 0.3012, 0.8427], ["O", 0.0043, 0.8816, 0.8317], ["Al", 0.9355, 0.4893, 0.7496]]}, "definitions": "The barrier for holes is the channel's valence edge less the insulator's, and that for electrons is the insulator's conduction edge less the channel's. By our own rule, the glass's valence edge passes over one filled level for every 20 anions, which in oxides usually puts it 0.2 to 0.7 eV under the highest, and with nitrogen can put it further. Its conduction edge passes over up to as many empty levels that are spread over fewer than ten atoms.", "notes_on_the_results": {"why_null": "On silicon, melts by this potential put the conduction edges of Al₂O₃, AlN and ZrO₂ 0.9 to 1.7 eV below those from internal photoemission. Si₃Ge wasn't compared, but its faces are mostly silicon, so its barriers are left null too where the cations are mostly Al or mostly Zr."}, "run_times": ["r²SCAN and HSE06 on the channel's crystal in our DFT code (8 atoms): 120 s on 16 vCPUs (Intel Xeon).", "melt, quench and vibrations of the glass with PET-MAD, 6 runs (120 atoms): 1,011 to 3,952 s each on 4 vCPUs (AMD EPYC, Intel Xeon).", "r²SCAN relaxation of the glass in our DFT code, 6 runs (120 atoms): 106 to 282 s each on 16 vCPUs (AMD EPYC, Intel Xeon).", "levels of the glass in our DFT code, once with HSE06 and twice with dielectric-dependent PBE0, 6 runs (120 atoms): 231 to 403 s each on 16 vCPUs (AMD EPYC, Intel Xeon).", "melt and quench of the insulator on the channel with PET-MAD, 10 runs (239 atoms): 522 to 1,319 s each on 16 vCPUs (AMD EPYC, Intel Xeon).", "r²SCAN relaxation of the stack in our DFT code, 10 runs (239 atoms): 131 to 323 s each on 16 vCPUs (AMD EPYC, Intel Xeon)."]}